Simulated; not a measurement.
{"formula": "BiIn2S4", "space_group": "Imma", "property": "surface energy and work function", "of": {"face": "(1 1 0)", "terminations": ["S, with BiInS2 at 0.14 Å beneath it as cut", "In, with S at 1.28 Å beneath it as cut"]}, "method": {"name": "r²SCAN+rVV10 on a slab", "program": "dft", "known_error": "In our r²SCAN tests, work functions were 0.2 eV too low on average and up to 0.7 (37 faces of 16 crystals), and five elements' mean surface energies within 21% of measurement; compounds' are untested."}, "notes": ["The surface stress is rough: in our test on one face of a metal, it went from 0.8 to 1.9 N/m with the mesh and the thickness.", "The cut breaks 6.3 In–S (2.56 to 2.69 Å) and 3.1 Bi–S (2.82 Å) bonds per nm², for the two new faces together.", "The slab's two sides differ, so its energy and stress are their means, and any pair of numbers is in the order of the terminations.", "The slab is bare and stoichiometric. A learned potential (PET-OMat) chose its cut and starting positions, from which r²SCAN+rVV10 relaxed it, with its middle held. A reconstruction may have been missed, and no other thickness was tried.", "The values leave out spin–orbit coupling.", "The remaining notes are on the crystal's structure and ground state.", "Another structure of this formula, one built by analogy with a form of BiGa₂S₄, in space group P4/nnc, lies 79 meV per atom below the crystal."], "caution": "Some of these results are doubtful; see the notes after them.", "values": {"mean_surface_energy_J_per_m2": 0.4, "work_function_eV": [4.49, 3.99], "mean_tensile_surface_stress_averaged_over_directions_N_per_m": 0.8, "outer_atoms_move_out_from_slab_middle_A": [{"S": -0.21}, {"In": -0.21}]}, "structure": {"cell": {"a": 7.875, "b": 8.095, "c": 11.25}, "sites": [["Bi", "4a", 0, 0, 0], ["In", "4c", 0.25, 0.25, 0.25], ["In", "4e", 0, 0.25, 0.6342], ["S", "8h", 0, 0.024, 0.2501], ["S", "8i", 0.2487, 0.25, 0.0102]], "relaxed_in": "r²SCAN+rVV10", "starting_structure": "a calculated one from the Alexandria database", "slab": {"atoms": 28, "thickness_A": 11.3, "surface_cell": {"a": 7.97, "b": 7.97, "gamma": 89.8}}}, "ground_state": {"method": "r²SCAN+rVV10", "program": "dft", "energy_above_hull_meV_per_atom": 120, "magnetic_order": "none"}, "notes_on_the_results": {"notes": ["Relaxing moves In atoms by up to 1.2 Å, so the values are of a face that has rearranged, and may no longer end as it was cut.", "The atoms of so soft a crystal can stay where the learned potential left them, with forces under the limit, so the outer atoms' moves are unsure.", "Another cut of this face gives 0.35 J/m², as the mean of its two sides.", "Another cut of this face gives 0.36 J/m², as the mean of its two sides.", "The remaining notes are on the crystal's structure and ground state.", "Spin–orbit coupling takes the ground state's density of states at the Fermi level from 0.25 to 0.30 per eV per atom."]}, "run_times": {"this_property": ["The learned potential PET-OMat, first guess at the structure, which DFT may not use (14 atoms): 8 s on 4 vCPUs (Intel Xeon).", "The learned potential PET-OMat, screening and relaxations of candidate slabs, 3 runs (at most 112 atoms): from 71 s (1 face) to 13 min (12 faces) on 16 vCPUs, summing to 16 min.", "r²SCAN+rVV10 relaxation in a fixed cell, 2 runs (cell with vacuum, 6 steps): 5 s (28 atoms, 25 k-points) and 6 s (56 atoms, 15 k-points) on one H100 GPU.", "r²SCAN+rVV10 single point, 2 runs: 93 s (14 atoms, 490 k-points) and 15 min (28 atoms, 49 k-points, cell with vacuum) on 4 vCPUs.", "r²SCAN+rVV10 single point, 2 runs: 12 s (14 atoms, 539 k-points) and 52 s (28 atoms, 308 k-points) on 16 vCPUs (AMD EPYC).", "r²SCAN+rVV10 single point, 2 runs: 5 s (56 atoms, 28 k-points, cell with vacuum) and 6 s (28 atoms, 336 k-points) on one H100 GPU.", "r²SCAN+rVV10 single point with band energies, 2 runs (56 atoms, 28 k-points, bands at 17 k-points, cell with vacuum): 3.6 min each on 16 vCPUs (Intel Xeon).", "r²SCAN+rVV10 relaxation in a fixed cell, 5 runs (cell with vacuum): from 63 s (28 atoms, 25 k-points, 7 steps) to 5.1 min (56 atoms, 15 k-points, 12 steps) on 16 vCPUs (Intel Xeon), summing to 16 min.", "r²SCAN+rVV10 single point, 7 runs: from 40 s (14 atoms, 588 k-points) to 4.0 min (56 atoms, 28 k-points, cell with vacuum) on 16 vCPUs (Intel Xeon), summing to 12 min.", "Together these used 15 vCPU-hours and 22 s of an H100.", "These runs were for 7 cuts of its faces together."]}}